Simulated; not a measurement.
{"formula": "La3Ni2", "space_group": "R-3c", "property": "optical response and colour of a metal", "method": {"name": "r²SCAN", "program": "dft", "known_error": "In our tests on 21 metals, its reflectance near 633 nm missed the measured one by 4 percentage points in the median, but by 19 to 28 in copper, TiN and AuAl₂, and in an earlier test by 38 in VN."}, "notes": ["The spectrum is that of independent particles, without local fields or spin–orbit coupling. The free electrons' damping isn't calculated, but taken as 0.1 eV. The transitions between bands are smeared by 0.1 eV, and their lifetimes, which would smooth peaks and dips, are left out.", "A reflectance is a flat surface's at normal incidence, and the colour is that of its mirror reflection in daylight. They and ε are means over polarisations. The film is free-standing and has that mean ε, and the sunlight is AM1.5G. The sphere is far smaller than the wavelength, and a value for a range is a mean over photon energy.", "r²SCAN misplaces the f levels of La, so the transitions from or to them are unreliable.", "The lowest plasmon is taken as the first energy at which ε₁ rises through zero with an ε₂ under 2, or under 5 if that zero is sharp. The strongest peak of energy loss can lie far higher. Over 8 eV ε₁ often grazes zero, so the plasmon can be many eV wide, and another zero could have counted. Its energy hasn't been tested against measurement."], "caution": "The crystal's structure or ground state is in some doubt; see the notes after the results.", "values": {"unscreened_plasma_energy_of_free_electrons_eV": 2.49, "least_unscreened_plasma_energy_over_polarisations_eV": 2.14, "polarisation_of_plasmon_and_onset": "along c", "lowest_plasmon_eV": 8.83, "interband_onset_eV": null, "reflectance_percent": {"450 nm": 57, "550 nm": 55, "633 nm": 58, "650 nm": 58}, "permittivity_at_633_nm": {"ε1": -3.4, "ε2": 20}, "interband_ε2": {"0.5 eV": 84, "0.75 eV": 58, "1 eV": 39, "1.25 eV": 30, "1.5 eV": 26, "2 eV": 20, "3 eV": 14, "5 eV": 4.8}, "plasmonic_quality_−ε1/ε2_at_633_nm": 0.17, "colour_CIELAB": {"L*": 80, "a*": 1, "b*": 0, "C*": 1}, "sunlight_absorbed_by_an_opaque_piece_percent": 39, "daylight_through_a_10_nm_film_percent": 23, "width_of_hyperbolic_range_eV": 0.0, "absorption_of_a_small_sphere_in_water_um2_per_um3": {"400 to 700 nm": 15, "700 to 1350 nm": 5.1}, "mean_interband_ε2_from_800_to_2500_nm": 44}, "structure": {"cell": {"a": 6.998, "c": 19.221}, "sites": [["La", "18e", 0.3684, 0, 0.25], ["Ni", "12c", 0, 0, 0.186]], "relaxed_in": "r²SCAN", "starting_structure": "a calculated one from the Alexandria database"}, "ground_state": {"method": "r²SCAN", "program": "dft", "energy_above_hull_meV_per_atom": 47, "magnetic_order": "none"}, "notes_on_the_results": {"notes": ["The free electrons' plasma energy is 2.49 eV (2.1 across c and 3.1 along c). The plasmon is given for light polarised along c, where the crystal conducts best. That polarisation's ε₁ first rises through zero at 1.05 eV, but with an ε₂ of 36 that is too damped to count as a plasmon. The lowest zero that is sharp, or has little loss, is the plasmon at 8.83 eV.", "For light polarised along c, the ε₂ of the transitions between bands is already over 1 at 0.3 eV, the lowest energy that is looked at, so no onset is given. A clear window, in which it stays under 1 just above the plasmon, is looked for only where the plasmon lies under 5 eV.", "At 633 nm, depending on the polarisation, it reflects 55% across c and 63% along c, a contrast of 8 points.", "The absorption of a small sphere of it in water has no strong, clear peak between 0.5 and 5 eV, but rises to 111 μm² per μm³ by 5 eV. The sphere's plasmon needs ε₁ near −3.5 and a small ε₂.", "From 0.3 eV, the lowest energy that is looked at, to 0.66 eV, ε₁ is negative for one polarisation and positive for another. But to count as hyperbolic it has to be larger in size than ε₂ in both, and no such range is 0.05 eV wide. Within that stretch it comes nearest at 0.46 eV, where ε is 20 + 91i across c and −56 + 106i along c.", "The remaining notes are on the crystal's structure and ground state.", "Another structure of this formula, one built by analogy with a form of Gd₃Ni₂, in space group C2/m, lies 43 meV per atom below the crystal."]}, "run_times": {"this_property": ["r²SCAN single point with independent-particle optics (10 atoms, 245 k-points, 237 bands, k·p interpolation between the k-points): 2.4 min on 4 vCPUs (Intel Xeon)."]}}